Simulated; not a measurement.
{"formula": "La2MgRu2", "space_group": "C2/c", "property": "Mössbauer parameters", "of": {"nucleus": "99Ru"}, "method": {"name": "r²SCAN", "program": "dft", "known_error": "In our tests its isomer shifts missed 11 measured ones by 0.06 mm/s on average, of a range of 1.9."}, "notes": ["The parameters are for atoms at rest. Velocities are for the γ ray of 89.4 keV. The coupling is eQVzz, for the excited level's tabulated quadrupole moment Q of +231 mb (Stone, IAEA, INDC(NDS)-0833, 2021).", "The isomer shift is against Ru metal, from the density at the nucleus by a straight line that is fitted to the measured shifts of 11 sites. Four of those are complex ions, which we calculated in salts of our own choice. We haven't compared this nucleus's calculated couplings with measured ones."], "values": {"sites": {"Ru": {"isomer_shift_mm_per_s": -0.13, "quadrupole_coupling_mm_per_s": -0.95, "Vzz_1e21_V_per_m2": -12.3, "asymmetry": 0.8, "Vzz_axis": "towards a neighbouring Ru"}}}, "structure": {"cell": {"a": 10.898, "b": 5.352, "c": 8.379, "beta": 107.48}, "sites": [["La", "8f", 0.1517, 0.108, 0.1317], ["Mg", "4e", 0, 0.5747, 0.25], ["Ru", "8f", 0.1408, 0.3236, 0.5321]], "relaxed_in": "r²SCAN", "starting_structure": "a calculated one from the Alexandria database"}, "ground_state": {"method": "r²SCAN", "program": "dft", "energy_above_hull_meV_per_atom": 27, "magnetic_order": "none"}, "notes_on_the_results": {"notes": ["By Löwdin's projections, Ru's d orbitals hold 7.62 electrons, and dxy + dx²−y² − (dxz + dyz)/2 − dz² is +0.07, with z along the axis of Vzz. These counts move charge from anions to cations, so they compare only between sites with like neighbours, and to about 0.03 electron. A positive imbalance makes Vzz more positive, but uneven p orbitals, which aren't counted, often outweigh it."]}, "run_times": {"this_property": ["r²SCAN single point with electric field gradients, 2 runs (10 atoms): 17 s (810 k-points) and 47 s (1,920 k-points) on 16 vCPUs (AMD EPYC).", "r²SCAN single point (10 atoms, 405 k-points): 20 s on 16 vCPUs (AMD EPYC).", "Together these used 22 vCPU-minutes."]}}